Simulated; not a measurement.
{"formula": "Y5RhPd4", "space_group": "P4/mmm", "property": "orbital make-up of the electronic states", "method": {"name": "r²SCAN, with Löwdin's projections of the states", "program": "our DFT code", "known_error": "In our tests on 61 crystals, our DFT code and VASP agreed within 0.05 eV on a centre and 1 point on a share nine times in ten, but another choice of orbitals often changes a share by 10 to 60% of itself, and typically moves a centre by 0.1 eV, or by 0.3 for an early metal's d and 0.7 for a metal's p."}, "notes": ["Our DFT code projects the states on free atoms' orbitals, made orthogonal by Löwdin's method, and our own script averages over energy, so counts and shares are approximate.", "A shell's centre is the mean energy of the middle 80% of its filled states, over all its element's atoms, and its marks are the means around their 10% and 90% points. Its count includes its share of the bonds, so a formally empty shell has one too.", "Energies are from the Fermi level, and states are counted down to −12 eV, or −17 for Y 4d. A shell may have gaps between its marks, so its centre is a mean and needn't be a level. Weight in a distant band can pull a mark far out, and the centre too.", "Densities of states are of both spins, and are converged to about 5%, except beside narrow peaks and in dips. Those at the Fermi level are averaged over about 0.1 eV, so beside a steep edge they take in its tail.", "The rest of the states lies in shells that aren't named, such as most elements' outer s, or in no orbital, as between the atoms. Most metals' empty p shells aren't projected on, so their neighbours' counts and shares take in part of that weight.", "The d shell of Y is wide enough to take in part of the neighbours' states, so its weight in the filled states and at the Fermi level can be too high."], "structure": {"cell": {"a": 3.48, "c": 17.435}, "sites": [["Y", "1a", 0, 0, 0], ["Y", "2g", 0, 0, 0.2022], ["Y", "2g", 0, 0, 0.4043], ["Rh", "1d", 0.5, 0.5, 0.5], ["Pd", "2h", 0.5, 0.5, 0.1011], ["Pd", "2h", 0.5, 0.5, 0.3022]], "relaxed_in": "r²SCAN", "starting_structure": "a calculated one from the Alexandria database"}, "values": {"filled_shells": {"Y 4d": {"electrons_per_atom": 2.0, "centre_eV": -2.49, "lower_mark_eV": -4.2, "upper_mark_eV": -0.4}, "Rh 4d": {"electrons_per_atom": 8.4, "centre_eV": -2.44, "lower_mark_eV": -3.5, "upper_mark_eV": -1.5}, "Pd 4d": {"electrons_per_atom": 9.3, "centre_eV": -3.46, "lower_mark_eV": -4.2, "upper_mark_eV": -2.5}}, "states_at_the_fermi_level_per_eV_per_atom": 0.57, "mean_states_per_eV_per_atom_in_ranges_from_the_fermi_level": {"−1.5 to 0 eV": 0.46, "−0.3 to 0 eV": 0.52, "0 to 0.3 eV": 0.58, "0 to 1.5 eV": 0.88}, "shares_at_the_fermi_level_percent": {"Y 4d": 52, "Pd 4d": 11, "Rh 4d": 11, "the rest": 25}, "states_at_the_fermi_level_per_eV_per_atom_of_its_element": {"Y 4d": 0.6, "Rh 4d": 0.63, "Pd 4d": 0.16}}, "ground_state": {"method": "r²SCAN", "program": "our DFT code", "energy_above_hull_meV_per_atom": 25, "magnetic_order": "none"}, "notes_on_the_results": {"notes": ["Within 1.5 eV of the Fermi level the density of states, per eV and atom and averaged over about 0.1 eV, is highest (1.40) at +1.40 eV. Within 1.5 eV of the Fermi level it is lowest (0.38) at −0.80 eV."]}, "run_times": {"this_property": ["Our DFT code, r²SCAN single point with density of states (10 atoms, 300 k-points, 1,444-point k-mesh for the density of states): 18 s on 16 vCPUs (AMD EPYC)."]}}